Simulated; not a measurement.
{"formula": "CsSrP", "space_group": "P4/nmm", "property": "spin–orbit splittings at the band edges", "method": {"name": "r²SCAN with spin–orbit coupling", "program": "dft", "known_error": "In our tests on 11 semiconductors with no atom heavier than tellurium, r²SCAN's split-off energies were typically 5% under the measured ones (in Carrier and Wei, arXiv:cond-mat/0403409), while its gaps are usually too narrow, and its spin splittings have had only one test against measurement (Sakano et al., arXiv:1205.3005)."}, "notes": ["The bands, and so the gap, were made self-consistent with spin–orbit coupling, with no atom moved.", "The crystal has an inversion, which with time reversal keeps every level twofold, so no band's spins are split.", "The remaining notes are on the crystal's structure and ground state.", "The gap in r²SCAN+rVV10 is typically 20 to 30% too narrow, by our tests."], "structure": {"origin_choice": 2, "cell": {"a": 5.332, "c": 8.052}, "sites": [["Cs", "2c", 0.25, 0.25, 0.3813], ["Sr", "2a", 0.75, 0.25, 0], ["P", "2c", 0.25, 0.25, 0.817]], "relaxed_in": "r²SCAN+rVV10", "starting_structure": "a calculated one from the Open Quantum Materials Database"}, "values": {"r²SCAN_gap_without_the_coupling_eV": 1.69, "r²SCAN_gap_with_the_coupling_eV": 1.69, "valence_top_at": "M", "conduction_bottom_at": "Γ", "valence_spin_splitting_meV": 0, "valence_spin_splitting_coefficient_α_eV_Å": 0, "conduction_spin_splitting_meV": 0, "conduction_spin_splitting_coefficient_α_eV_Å": 0}, "ground_state": {"method": "r²SCAN+rVV10", "program": "dft", "energy_above_hull_meV_per_atom": 0, "magnetic_order": "none"}, "notes_on_the_results": {"notes": ["Without the coupling, neither edge is a threefold level that lies clear of the other bands, so no split-off energy is given."]}, "run_times": {"this_property": ["r²SCAN single point, 2 runs (6 atoms): 5 s (36 k-points) and 8 s (245 k-points) on 4 vCPUs (Intel Xeon).", "r²SCAN single point with band energies, 2 runs (6 atoms, 36 k-points): 6 s (bands at 6 k-points) and 13 s (bands at 46 k-points) on 4 vCPUs (Intel Xeon).", "r²SCAN+SOC single point with band energies (6 atoms, 36 k-points, with a search for the band edges over many further k-points): 4 s on 16 vCPUs (AMD EPYC).", "Together these used 3.2 vCPU-minutes."]}}